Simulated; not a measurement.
{"formula": "RuAl6", "space_group": "Cmcm", "property": "vacancy", "of": {"defect": "Al vacancy", "site": ["Al", "8f", 0, 0.3577, 0.0988], "charge": 0}, "method": {"name": "r²SCAN supercell, relaxed in a fixed cell", "program": "dft", "known_error": "In 25 pure metals the vacancy's energy was 0.3 eV from the measured one on average and up to 1.1 eV off; no alloy or metallic compound was checked, and of magnetic compounds only two oxides, whose O vacancies were 0.3 and 0.9 eV too high."}, "notes": ["It is in a supercell of 56 atoms that repeats every 9.9 Å.", "In the compound the chemical potential of Al is at most its element's, and wherever it is lower, the vacancy costs less by as much.", "An element's sites are numbered in the order in which the structure lists them."], "values": {"formation_energy_with_its_atom_put_in_its_element_eV": 0.39, "the_same_with_no_atom_moved_eV": 0.86, "element_as": "fcc Al (space group Fm-3m)", "change_of_net_moment_muB": 0.0}, "structure": {"cell": {"a": 7.465, "b": 6.505, "c": 8.945}, "sites": [["Ru", "4c", 0, 0.0349, 0.25], ["Al", "8e", 0.1806, 0, 0], ["Al", "8f", 0, 0.3577, 0.0988], ["Al", "8g", 0.1805, 0.7007, 0.25]], "relaxed_in": "r²SCAN", "starting_structure": "a calculated one from the Materials Project"}, "ground_state": {"method": "r²SCAN", "program": "dft", "energy_above_hull_meV_per_atom": 0, "magnetic_order": "none"}, "notes_on_the_results": {"notes": ["Of the sites that DFT relaxed, the cheapest is Al2.", "Relaxing moves the nearest atoms: 1 Ru by 0.05 Å outwards; 10 Al by 0.01 to 0.27 Å inwards.", "A learned potential (PET-OMat) gave DFT its first guesses, and found no other low minimum by pushing the atoms around this vacancy. Also relaxed: Al1, 0.67 eV higher (its largest move is Al's 0.27 Å); Al3, 0.80 eV higher (its largest move is Al's 0.18 Å)."]}, "run_times": {"this_property": ["The learned potential PET-OMat, relaxations of a supercell with a vacancy (55 atoms, 3 defect positions): 48 s on 16 vCPUs (AMD EPYC).", "r²SCAN relaxation in a fixed cell, 4 runs (16 k-points): from 40 s (56 atoms, 3 steps) to 1.9 min (55 atoms, 7 steps) on 16 vCPUs, summing to 4.6 min.", "r²SCAN single point, 11 runs: from 7 s (14 atoms, 768 k-points) to 2.6 min (55 atoms, 192 k-points) on 16 vCPUs, summing to 11 min.", "r²SCAN single point (14 atoms, 64 k-points): 5 s on 4 vCPUs (AMD EPYC).", "Together these used 4.4 vCPU-hours.", "Its runs, timed or not, include those on the perfect crystal, but not any shared ones behind its element's energy."]}}